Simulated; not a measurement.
{"formula": "GeSe", "space_group": "Pnma", "property": "a dopant's or impurity's charge states, levels and formation energy", "of": {"defect": "interstitial Ar"}, "series": ["Guests between the atoms in GeSe (Pnma)", "Ar between the atoms in different crystals"], "results": {"r²SCAN+rVV10": {"method": {"name": "r²SCAN+rVV10 supercell at one k-point, searched from several starting structures in PBEsol, corrected for its size, and set against HSE06's band edges", "program": "VASP 6.6.1 for the supercells and the alignment of the band edges, and our DFT code for the host's permittivities, gap in HSE06 and competing phases, with our own scripts for the search, the relaxations and the size correction", "known_error": "As it's run here, against 10 measured levels of interstitials (all in Si or Ge), this method was 0.08 eV off on average, or 7% of the gap (18% at worst), where guessing mid-gap is 27% off. Any that it didn't find in the gap (2) count as at its edge. That passed our mark. The tests of the method as it's run here weren't blind: the calculation, and our rules for which values count, were refined after results on those cases had been seen, though nothing was fitted to them. Formation energies were checked only for 8 interstitial 3d metals in Si, and were 0.43 eV (16%) from measured ones on average, and mostly too low.", "formation_energies": "They are VASP's, and aren't shifted to our DFT code's, since no repeat in that code gave one. Only one of the host's elements is set by our DFT code's formation energy of the host. VASP's PAW files here are lighter, and on 247 binary compounds such files' formation energies differed from our DFT code's by 2% on average, but by up to 0.6 eV an ion in oxides."}, "values": {"stable_charges": null, "transition_levels": null, "formation_energy_with_fermi_level_at_valence_band_top_eV": null, "formation_energy_with_fermi_level_in_mid_gap_eV": null}}, "HSE06": {"method": {"name": "HSE06 supercell at one k-point, with the atoms relaxed from where r²SCAN+rVV10 left them after a search in PBEsol, and corrected for its size", "program": "Our DFT code, after the semilocal runs in VASP 6.6.1, with our own scripts for the search, the relaxations and the size correction", "known_error": "As it's run here, against 9 measured levels of interstitials (all in Si or Ge), this method was 0.13 eV off on average, or 12% of the gap (28% at worst), where guessing mid-gap is 26% off. Any that it didn't find in the gap (2) count as at its edge. That missed our pass mark, since it lacked over a fifth of the levels. It gave no value for 1 more. The tests of the method as it's run here weren't blind: the calculation, and our rules for which values count, were refined after results on those cases had been seen, though nothing was fitted to them."}, "values": {"stable_charges": null, "transition_levels": null}}, "DD-RSH-CAM": {"method": {"name": "DD-RSH-CAM supercell at one k-point, with the atoms relaxed from where r²SCAN+rVV10 left them after a search in PBEsol, and corrected for its size", "program": "Our DFT code, after the semilocal runs in VASP 6.6.1, with our own scripts for the search, the relaxations and the size correction", "known_error": "As it's run here, against 9 measured levels of interstitials (all in Si or Ge), this method was 0.23 eV off on average, or 20% of the gap (54% at worst), and mostly too high, where guessing mid-gap is 26% off. Any that it didn't find in the gap (2) count as at its edge. That missed our pass mark, since it lacked over a fifth of the levels. It gave no value for 1 more. The tests of the method as it's run here weren't blind: the calculation, and our rules for which values count, were refined after results on those cases had been seen, though nothing was fitted to them."}, "values": {"stable_charges": null, "transition_levels": null}}}, "explaining_quantities": {"about": "These are for the first supercell, and the charges that came out stable, except those whose energy is only an estimate. Each functional relaxes from the last one's structure, and stops once it's predicted to gain under 8 meV more (16 in r²SCAN, after its first step), so distances may be a few hundredths of an Å off its own minimum, or still the last one's. One k-point can split bonds that should be equal, by as much as 6% for a soft centre in a narrow gap, and so a splitting of that size doesn't show a real distortion. A guest's move off its site may be false too. Orbitals are Kohn–Sham ones at the supercell's one k-point, which misses the band edges, and count from that functional's own valence-band top with no correction for the cell's charge, so they aren't transition levels. The nearest atoms needn't all be bonded.", "host_band_edges_on_r²SCAN+rVV10's_structure_with_the_mean_potentials_aligned": {"r²SCAN+rVV10": {"valence_band_top_eV": 0.0, "conduction_band_bottom_eV": 1.02}, "HSE06": {"valence_band_top_eV": -0.15, "conduction_band_bottom_eV": 1.21}}, "r²SCAN+rVV10": {"moments_and_shares": "within VASP's atomic spheres", "by_charge": {"+1": {"is_settled": false, "nearest_atoms_Å": {"Ge": [3.06, 3.18, 3.35], "Se": [3.14, 3.16]}, "largest_move_of_a_host_atom_Å": 1.5, "the_cell's_moment_μB": 1, "moment_on_the_guest_μB": 0.01, "highest_filled_orbital": {"eV": -0.03, "percent_on_the_guest": 1}, "lowest_empty_orbital": {"eV": 0.14, "percent_on_the_guest": 2}}}}, "HSE06": {"moments_and_shares": "Hirshfeld's and Voronoi's, in our DFT code", "by_charge": {"+1": {"is_settled": false, "nearest_atoms_Å": {"Ge": [3.08, 3.21, 3.34, 3.49], "Se": [2.81, 3.13, 3.15]}, "largest_move_of_a_host_atom_Å": 1.52, "the_cell's_moment_μB": 1, "moment_on_the_guest_μB": 0.01, "highest_filled_orbital": {"eV": -0.02, "percent_on_the_guest": 1}, "lowest_empty_orbital": {"eV": 0.4, "percent_on_the_guest": 2}}}}, "DD-RSH-CAM": {"moments_and_shares": "Hirshfeld's and Voronoi's, in our DFT code", "by_charge": {"+1": {"is_settled": false, "nearest_atoms_Å": {"Ge": [3.08, 3.21, 3.34, 3.49], "Se": [2.81, 3.13, 3.15]}, "largest_move_of_a_host_atom_Å": 1.53, "the_cell's_moment_μB": 1, "moment_on_the_guest_μB": 0.01, "highest_filled_orbital": {"eV": 0.01, "percent_on_the_guest": 1}, "lowest_empty_orbital": {"eV": 0.46, "percent_on_the_guest": 1}}}}}, "structure": {"host": {"relaxed_in": "r²SCAN+rVV10", "relaxed_by": "our DFT code", "cell": {"a": 10.967, "b": 3.797, "c": 4.549}, "sites": [["Ge", "4c", 0.1245, 0.25, 0.1161], ["Se", "4c", 0.3517, 0.25, 0.9891]], "starting_structure": "a measured one from the Crystallography Open Database"}, "defect_in_r²SCAN+rVV10": {"supercell_vectors_Å": [[0.0, -3.797, -9.098], [0.0, -11.391, 0.0], [-10.967, 0.0, -4.549]], "the_16_nearest_atoms_from_the_guest_by_charge_Å": {"+1, not settled": [["Ge", 2.35, -0.1, -1.47], ["Se", -2.43, -0.13, 1.37], ["Ge", -0.56, 1.83, -2.38], ["Se", 2.54, 1.81, 0.3], ["Se", 2.41, -2.01, 0.32], ["Ge", -0.8, -2.09, -2.25], ["Ge", -1.18, 1.77, 2.59], ["Ge", -1.25, -2.03, 2.55], ["Ge", 1.87, -0.11, 3.29], ["Se", -1.18, 3.6, 0.82], ["Se", -3.13, 1.74, -1.66], ["Se", -1.1, -0.15, -3.94], ["Se", -1.24, -3.87, 0.75], ["Ge", -4.25, -0.17, -0.33], ["Se", -3.31, -2.11, -1.74], ["Ge", 1.92, 3.69, -1.26]]}}}, "notes": {"on all the methods": ["Where this defect is positive, the Ar atom itself probably stays neutral, and the carriers lie mostly on the host's atoms, so those levels aren't Ar's own. It wasn't tested whether the same distortion would hold them without the Ar, and no barrier to it was calculated.", "Charges from +2 to −2 were calculated, in a supercell of 48 atoms whose images lie 9.9 Å apart. There, at one mean-value k-point, away from Γ, VASP relaxed 14 defect structures with PBEsol, and then, with r²SCAN+rVV10, the best at each charge that the defect held. A relaxation stops, often at its first step in the second functional, once it is predicted to gain under 4 meV more in the first or 8 meV in the second (16 after its first step), and that gain is counted. One that runs out of steps may have up to 50 meV left. The size correction (after Kumagai and Oba) uses a static permittivity of 17 to 22 by axis.", "At a charge of +2, 0 and −2 at least one starting structure didn't settle, or moved atoms too far out for this cell, and is left out.", "Only its likeliest places were calculated, so a lower one may have been missed.", "A guest that takes a host atom's site, and leaves that atom between the others, can count as this defect too, but the search often misses such forms. The values aren't compared with those of the two as separate defects, which may cost less.", "Only the nearest neighbours are listed, so longer bonds may be left out.", "Every value leaves out spin–orbit coupling, which in r²SCAN+rVV10 narrows the host's gap by 0.02 eV (2%).", "The host was relaxed with its symmetry kept. On a coarser k-mesh that both codes took, VASP's gap with the supercell's PAW files differs from our DFT code's in HSE06 by −0.004 eV (−0.3%), and in DD-RSH-CAM by +0.037 eV (+2.8%).", "DD-RSH-CAM's share of exact exchange comes from the electronic permittivity in r²SCAN, and wasn't made self-consistent. Fitted to the screening in the random-phase approximation on r²SCAN's bands, its inverse range is 1.23 Å⁻¹.", "The search can miss a lower structure. In the quickest 59 settled defects of a random sample, twelve further random starting structures at each charge that they held lowered the least energy at some Fermi level by over 0.1 eV in 8, in r²SCAN's first supercell, and by up to 1.3 eV (26% of that gap). This record's search had no such random structures.", "These energies are the first supercell's alone, at one k-point. ", "To scale any error here, 0.1 eV is 7.4% of this crystal's gap in HSE06. The tests and other runs of ours that the methods' notes cite mostly used earlier builds of the programs."], "on r²SCAN+rVV10": ["The band edges are HSE06's, by our DFT code, 1.4 eV apart, with the top placed by VASP. Aligned by the mean electrostatic potential, HSE06's valence-band top lies 0.15 eV below r²SCAN+rVV10's, and its conduction-band bottom 0.19 eV above r²SCAN+rVV10's, whose gap is 1.02 eV with the supercell's settings. Unless it is said below, a deep level stays put while those edges move, so its depth changes by that edge's shift.", "The defect's levels aren't settled, since at a charge of +2, 0 and −2 a rearrangement reached the far half of the cell. Started from the same rearrangement, the perfect supercell gains nothing that matters in PBEsol, so the rearrangement is the defect's own, and reaches too far for this cell.", "The study goes on without counting those runs of the defect, so none of the numbers below is settled. That leaves no calculated state at a charge of +2, 0 and −2, though one there may be stable. It may lie far lower, so any formation energy below may be far too high, and any charge beyond those that were calculated is a guess. As the Fermi level rises through the gap, the defect's charge goes from +1 to 0. (+1/0) isn't settled: at a charge of 0, a state that holds its electron may be missing. It isn't known whether the defect can turn negative. At a charge of +1 the hole has a wide orbital made of the band's own states, so that hole's energy is counted from the valence-band top, and moves with it from r²SCAN to HSE06.", "Formation energy, not settled: 3.92 eV with the Fermi level in mid-gap (3.24 eV at the valence-band top and 4.59 eV or less at the conduction-band bottom), under the conditions of growth that favour the defect most, with a chemical potential, counted from the element at 0 K, of 0.00 eV for Ar, in equilibrium with elemental Ar.", "These further numbers aren't settled. States at a charge of +2, 0 and −2 aren't counted, since a rearrangement reached the far half of the cell. If they are counted, then by r²SCAN+rVV10's own states, at +2, +1, 0 and −2, (+1/0) lies 0.93 eV inside the valence band, (0/−2) lies 0.05 eV below the conduction-band bottom and the uncounted state at a charge of +2 misses being stable by 0.06 eV. A carrier in a wide orbital is counted from its band edge there, and moves with it from r²SCAN to HSE06. The energy of so spread a hole depends on the cell. At its one k-point, the perfect crystal's highest filled level lies 0.17 eV below the valence-band top. The formation energy in mid-gap is then 2.31 eV, under the conditions of growth that favour the defect most.", "The chemical potentials rest on energies at 0 K in r²SCAN+rVV10, by our DFT code, of the elements, the host and any competing phases, each relaxed within its symmetry and searched for lower magnetic states in small cells. Those phases were picked from lists of known and predicted crystals by earlier calculations and learned potentials' estimates, so one may have been missed. Unmeasured cells that seem to be only the host with a little of the guest weren't counted."], "on HSE06": ["The defect's levels aren't settled, since at a charge of +2, 0 and −2 a rearrangement reached the far half of the cell. Started from the same rearrangement, the perfect supercell gains nothing that matters in PBEsol, so the rearrangement is the defect's own, and reaches too far for this cell. The study goes on without counting those runs of the defect, so none of the numbers below is settled. That leaves no calculated state at a charge of +2, 0 and −2, though one there may be stable. It may lie far lower, so any formation energy below may be far too high, and any charge beyond those that were calculated is a guess.", "Our DFT code then relaxed the perfect cell and four of the defect's structures in HSE06, on the same lattice but without dispersion forces. The perfect cell's atoms moved by up to 0.01 Å, which gained 0.01 eV, and the defect's structures were given the same moves beforehand. The valence-band top and the gap of 1.37 eV are HSE06's by our DFT code for the crystal's own cell, whose atoms were relaxed likewise, but on a k-mesh and with its symmetry kept. That widened the gap by 0.01 eV.", "At each structure's end our DFT code searched for a lower electronic state, with the net spin free. The atoms were held in that search, so it can miss a state that is lower only once they have moved. For the states that count it found none more than 0.03 eV lower.", "As the Fermi level rises through the gap, the defect's charge goes from +1 to 0. (+1/0) isn't settled: at a charge of 0, a state that holds its electron may be missing. It isn't known whether the defect can turn negative.", "Counting from the valence-band top, the study from r²SCAN+rVV10's energies, in HSE06's gap of 1.36 eV on r²SCAN's structure, has (+1/0) not settled.", "At a charge of +1, with one unpaired electron, it has 4 Ge at 2.80 to 3.34 Å and 3 Se at 2.81 to 3.15 Å, and one Se atom has moved 1.5 Å away from it.", "The defect's own relaxation in HSE06 gained 0.02 eV at +1. At a charge of +1 a carrier has a wide orbital, which in so small a cell gains up to 0.12 eV too much by exchange with itself, so it may be bound that much less.", "These further numbers aren't settled. States at a charge of +2, 0 and −2 aren't counted, since a rearrangement reached the far half of the cell before the hybrid's own relaxation. If they are counted, then by HSE06's own states, at +2, +1, 0 and −2, (+1/0) lies 0.79 eV inside the valence band, (+2/0) lies 0.30 eV above the valence-band top and (0/−2) lies 0.00 eV below the conduction-band bottom. The energy of so spread a hole depends on the cell. At its one k-point, the perfect crystal's highest filled level lies 0.16 eV below the valence-band top, and the hole gains up to 0.12 eV by exchange with itself."], "on DD-RSH-CAM": ["The defect's levels aren't settled, since at a charge of +2, 0 and −2 a rearrangement reached the far half of the cell. Started from the same rearrangement, the perfect supercell gains nothing that matters in PBEsol, so the rearrangement is the defect's own, and reaches too far for this cell. The study goes on without counting those runs of the defect, so none of the numbers below is settled. That leaves no calculated state at a charge of +2, 0 and −2, though one there may be stable. It may lie far lower, so any formation energy below may be far too high, and any charge beyond those that were calculated is a guess.", "Our DFT code then relaxed the perfect cell and four of the defect's structures in DD-RSH-CAM, on the same lattice but without dispersion forces. The perfect cell's atoms moved by up to 0.01 Å, which gained 0.01 eV, and the defect's structures were given the same moves beforehand. The valence-band top and the gap of 1.31 eV are DD-RSH-CAM's by our DFT code for the crystal's own cell, whose atoms were relaxed likewise, but on a k-mesh and with its symmetry kept. That hardly changed the gap. DD-RSH-CAM's share of exact exchange falls from 100% at short range to 8% at long range, which is the inverse of the crystal's electronic permittivity, and is half way between at 0.4 Å.", "At each structure's end our DFT code searched for a lower electronic state, with the net spin free. The atoms were held in that search, so it can miss a state that is lower only once they have moved. For the states that count it found none more than 0.03 eV lower.", "As the Fermi level rises through the gap, the defect's charge goes from +1 to 0. (+1/0) isn't settled: at a charge of 0, a state that holds its electron may be missing. It isn't known whether the defect can turn negative.", "Counting from the valence-band top, the study from r²SCAN+rVV10's energies, in HSE06's gap of 1.4 eV, has (+1/0) not settled.", "At a charge of +1, with one unpaired electron, it has 4 Ge at 2.80 to 3.34 Å and 3 Se at 2.81 to 3.15 Å, and one Se atom has moved 1.5 Å away from it.", "The defect's own relaxation in DD-RSH-CAM gained 0.02 eV at +1. At a charge of +1 a carrier has a wide orbital, which in so small a cell gains up to 0.14 eV too much by exchange with itself, so it may be bound that much less.", "These further numbers aren't settled. States at a charge of +2, 0 and −2 aren't counted, since a rearrangement reached the far half of the cell before the hybrid's own relaxation. If they are counted, then by DD-RSH-CAM's own states, at +2, +1, 0 and −2, (+1/0) lies 0.78 eV inside the valence band, (+2/0) lies 0.30 eV above the valence-band top and the uncounted state at a charge of −2 misses being stable by 0.07 eV. The energy of so spread a hole depends on the cell. At its one k-point, the perfect crystal's highest filled level lies 0.15 eV below the valence-band top, and the hole gains up to 0.14 eV by exchange with itself."]}, "run_times": ["HSE06 single point, with a search for lower states, in our DFT code (48 atoms): 153 s on 8 vCPUs (AMD EPYC).", "HSE06 relaxation, with a search for lower states, in our DFT code, 5 runs (48 to 49 atoms): 295 to 1,676 s each on 8 vCPUs (AMD EPYC, Intel Xeon).", "HSE06 band edges of the host in our DFT code, 2 runs (8 atoms): 10 to 13 s each on 16 vCPUs (AMD EPYC).", "HSE06 relaxation of the host's own cell in our DFT code (8 atoms): 38 s on 8 vCPUs (Intel Xeon).", "DD-RSH-CAM single point, with a search for lower states, in our DFT code (48 atoms): 207 s on 8 vCPUs (AMD EPYC).", "DD-RSH-CAM relaxation, with a search for lower states, in our DFT code, 5 runs (48 to 49 atoms): 141 to 1,142 s each on 8 vCPUs (AMD EPYC, Intel Xeon).", "DD-RSH-CAM band edges of the host in our DFT code, 2 runs (8 atoms): 14 to 18 s each on 16 vCPUs (AMD EPYC).", "DD-RSH-CAM relaxation of the host's own cell in our DFT code (8 atoms): 96 s on 8 vCPUs (Intel Xeon)."]}